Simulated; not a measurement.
{"formula": "Sr2Ir3InGa4", "space_group": "P-4m2", "property": "electric field gradients and quadrupole couplings", "method": {"name": "r²SCAN", "program": "dft", "known_error": "These runs use's own PAW data, which differ from the ground state's."}, "notes": ["The gradients are for atoms at rest. Vzz is the tensor's principal value of largest size. A coupling is the size of eQVzz/h, for the isotope's tabulated quadrupole moment Q (Stone, IAEA, INDC(NDS)-0833, 2021). A site's number counts its element's sites in the structure's order.", "Spin–orbit coupling is left out, which can move the gradients at and beside Ir and In. In our tests it moved some heavy elements' by next to nothing, and Bi's in Bi₂Se₃ by over half."], "caution": "Some of these results are doubtful; see the notes after them.", "structure": {"cell": {"a": 4.273, "c": 10.942}, "sites": [["Sr", "2g", 0, 0.5, 0.2612], ["Ir", "1a", 0, 0, 0], ["Ir", "2g", 0, 0.5, 0.6232], ["In", "1b", 0.5, 0.5, 0], ["Ga", "1c", 0.5, 0.5, 0.5], ["Ga", "1d", 0, 0, 0.5], ["Ga", "2g", 0, 0.5, 0.8534]], "relaxed_in": "r²SCAN", "starting_structure": "a calculated one from the Alexandria database"}, "values": {"sites": {"Sr": {"Vzz_1e21_V_per_m2": 3.17, "asymmetry": 0.59, "isotope": "87Sr", "quadrupole_coupling_size_MHz": 23.4, "highest_NQR_line_MHz": 3.78}, "Ir1": {"Vzz_1e21_V_per_m2": -8.81, "asymmetry": 0.0, "Vzz_axis": "along c", "isotope": "191Ir", "quadrupole_coupling_size_MHz": 174, "highest_NQR_line_MHz": 86.9}, "Ir2": {"Vzz_1e21_V_per_m2": -13.9, "asymmetry": 0.14, "Vzz_axis": "along c (towards a neighbouring Ga)", "isotope": "191Ir", "quadrupole_coupling_size_MHz": 275, "highest_NQR_line_MHz": 138}, "In": {"Vzz_1e21_V_per_m2": 1.82, "asymmetry": 0.0, "isotope": "115In", "quadrupole_coupling_size_MHz": 34.0, "highest_NQR_line_MHz": 5.67}, "Ga1": {"Vzz_1e21_V_per_m2": -0.54, "asymmetry": 0.0, "isotope": "69Ga", "quadrupole_coupling_size_MHz": 2.25, "highest_NQR_line_MHz": 1.12}, "Ga2": {"Vzz_1e21_V_per_m2": -1.33, "asymmetry": 0.0, "isotope": "69Ga", "quadrupole_coupling_size_MHz": 5.48, "highest_NQR_line_MHz": 2.74}, "Ga3": {"Vzz_1e21_V_per_m2": 5.61, "asymmetry": 0.97, "isotope": "69Ga", "quadrupole_coupling_size_MHz": 23.2, "highest_NQR_line_MHz": 13.3}}}, "ground_state": {"method": "r²SCAN", "program": "dft", "energy_above_hull_meV_per_atom": 114, "magnetic_order": "none"}, "notes_on_the_results": {"notes": ["By Löwdin's projections in the DFT code, Ir1's d orbitals hold 8.12 electrons, and dxy + dx²−y² − (dxz + dyz)/2 − dz² is −0.12, with z along the axis of Vzz; Ir2's d orbitals hold 8.21 electrons, and dxy + dx²−y² − (dxz + dyz)/2 − dz² is +0.06, with z along the axis of Vzz. These counts move charge from anions to cations, so they compare only between sites with like neighbours, and to about 0.03 electron. A positive imbalance makes Vzz more positive, but uneven p orbitals, which aren't counted, often outweigh it.", "The gradient at Ir1 and Ir2 is less sure than the known error says.", "At Sr, In, Ga1, Ga2 and Ga3, a coarser mesh of k-points may change the gradient by up to a quarter, or by 0.04 × 10²¹ V/m² where it is small.", "Where the asymmetry is near 1, Vzz's sign and axis say little."]}, "run_times": {"this_property": ["r²SCAN single point with electric field gradients (10 atoms, 1,960 k-points): 95 s on 4 vCPUs (Intel Xeon).", "r²SCAN single point with electric field gradients on a coarser k-mesh as a check (10 atoms, 968 k-points): 81 s on 4 vCPUs (Intel Xeon).", "r²SCAN single point (10 atoms, 432 k-points): 60 s on 4 vCPUs (Intel Xeon).", "Together these used 16 vCPU-minutes."]}}